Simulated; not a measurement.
{"formula": "MnGeOSe", "space_group": "P4/nmm", "property": "effective masses", "method": {"name": "r²SCAN+rVV10 without spin–orbit coupling or phonons, as the bare bands' conductivity masses, averaged over each edge's carriers at 300 K", "program": "The DFT code and BoltzTraP2 26.3.1", "known_error": "We have no test on magnets, whose masses depend strongly on the functional."}, "notes": ["A carrier's mass is the harmonic mean over directions.", "The distance to the next band is the least at one k-point, among the states within 0.1 eV of the edge.", "The masses are averaged over magnetic domains.", "The moments are held in their order, which a real crystal may have lost at 300 K. Another order, even of nearly the same energy, can halve or double a heavy mass.", "Values are capped at 50 mₑ. A heavier mass is only rough, and the interpolation's noise can make it far too light.", "The remaining notes are on the crystal's structure and ground state.", "Without a U, the gap in r²SCAN+rVV10 of a compound with moments on an open d shell can be several times too narrow.", "r²SCAN+rVV10 can choose the wrong magnetic order, or give one to a crystal that really has none."], "caution": "Some of these results are doubtful; see the notes after them.", "structure": {"origin_choice": 2, "cell": {"a": 5.068, "c": 6.563}, "sites": [["Mn", "2c", 0.25, 0.25, 0.1238], ["Ge", "2c", 0.25, 0.25, 0.6788], ["O", "2c", 0.25, 0.25, 0.4208], ["Se", "2a", 0.75, 0.25, 0]], "relaxed_in": "r²SCAN+rVV10", "starting_structure": "a calculated one from the Open Quantum Materials Database"}, "values": {"electron_mass_mₑ": 0.98, "electron_masses_by_direction_mₑ": {"in the ab plane": 0.8, "along c": 1.7}, "electron_density_of_states_mass_mₑ": 1.3, "effective_density_of_conduction_states_at_300_K_per_cm3": 3.9e+19, "distance_to_the_next_conduction_band_of_its_spin_eV": 0.15, "hole_mass_mₑ": 0.32, "hole_masses_by_direction_mₑ": {"in the ab plane": 0.21, "along c": "over 50"}, "hole_density_of_states_mass_mₑ": 0.96, "effective_density_of_valence_states_at_300_K_per_cm3": 2.3e+19, "distance_to_the_next_valence_band_of_its_spin_eV": 0.27}, "ground_state": {"method": "r²SCAN+rVV10", "program": "dft", "energy_above_hull_meV_per_atom": 444, "magnetic_order": "antiferromagnetic"}, "notes_on_the_results": {"notes": ["Holes: 0.21 mₑ in the ab plane and 110 along c, with a harmonic mean of 0.32. Their density-of-states mass, with all bands and valleys, is 0.96 mₑ. At the edge's own wavevector, the next band of its spin lies 0.36 eV lower. Among the states within 0.1 eV of the edge, that vertical distance falls to about 0.27 eV.", "The gap of these bands, 0.76 eV, is well under HSE06's, 1.37, but HSE06 can overstate the gaps of such compounds, so either may be the nearer.", "The magnetic cell is twice as large as the crystal's primitive cell. That folds the bands, so the next band can be the same one, brought from another wavevector.", "The remaining notes are on the crystal's structure and ground state.", "Another structure of this formula, one from OQMD in space group Pca2_1, lies 267 meV per atom below the crystal.", "In its magnetic order, a distortion strains the crystal by up to 0.2%, which is averaged out in the structure that is given."]}, "run_times": {"this_property": ["r²SCAN+rVV10 single point with band energies, 6 runs (16 atoms, 108 k-points, spin-polarised): from 16 s (bands at 39 k-points) to 59 s (bands at 320 k-points) on 16 vCPUs (AMD EPYC), summing to 3.7 min.", "BoltzTraP2, band interpolation and Boltzmann transport (16 atoms, 10 bands, 696 irreducible k-points): 15 s on 4 vCPUs (AMD EPYC).", "Together these used 60 vCPU-minutes."]}}